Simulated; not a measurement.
{"formula": "La5Sn2C2", "space_group": "Pbam", "property": "magnetic moments under pressure", "method": {"name": "r²SCAN, from cells of slightly less and more volume with the shape and atoms relaxed, at 0 K", "program": "dft", "known_error": "In our tests of r²SCAN on three strongly magnetic metals, the net moment's fall with pressure was within 12% of the measured one in two of them, but three times too small in YFe₂, and in 29 crystals whose d ln m/d ln V was 1 or more, another meta-GGA found no magnetic order in half, and typically differed by a factor of two in the rest."}, "notes": ["The values leave out spin–orbit coupling.", "The remaining notes are on the crystal's structure and ground state.", "r²SCAN can give a metal moments that are too large, or that the real one lacks, and can choose the wrong order."], "structure": {"cell": {"a": 8.627, "b": 13.323, "c": 4.449}, "sites": [["La", "2a", 0, 0, 0], ["La", "4g", 0.1664, 0.2935, 0], ["La", "4h", 0.162, 0.5579, 0.5], ["Sn", "4h", 0.0519, 0.8256, 0.5], ["C", "4g", 0.0403, 0.4559, 0]], "relaxed_in": "r²SCAN", "starting_structure": "a calculated one from the Open Quantum Materials Database"}, "values": {"log_moment_slope_with_log_volume": 1.02, "hydrostatic_bulk_modulus_GPa": 51.4}, "ground_state": {"method": "r²SCAN", "program": "dft", "energy_above_hull_meV_per_atom": 5, "magnetic_order": "antiferromagnetic"}, "notes_on_the_results": {"notes": ["With 2% less and more volume (steps of 0.02 in ln V), and the shape and atoms relaxed, in the same magnetic order, the pressure changes by +1.07 and −0.98 GPa, which is a bulk modulus of 51.4 GPa. Each 1% of volume changes a by 0.53%, b by 0.31% and c by 0.15%.", "The integral of the spin density's size, which is 0.10 μB per atom, changes by −1.73% when squeezed and by +2.34% when stretched, so d ln m/d ln V is 1.02."]}, "run_times": {"this_property": ["r²SCAN relaxation in a fixed cell, 8 runs (36 atoms, 90 k-points, spin-polarised): from 2.8 min (4 steps) to 4.1 min (5 steps) on 16 vCPUs (Intel Xeon), summing to 28 min."]}}